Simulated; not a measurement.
{"formula": "C10H5ClO3", "space_group": "P-1", "property": "effective masses", "method": {"name": "r²SCAN+rVV10 without spin–orbit coupling or phonons, as the bare bands' conductivity masses, averaged over each edge's carriers at 300 K", "program": "The DFT code and BoltzTraP2 26.3.1"}, "notes": ["A carrier's mass is the harmonic mean over directions.", "The distance to the next band is the least at one k-point, among the states within 0.1 eV of the edge.", "A density-of-states mass gives the effective density of states at 300 K, and can lie under the conductivity mass where a band isn't parabolic.", "Values are capped at 50 mₑ. A heavier mass is only rough, and the interpolation's noise can make it far too light.", "Coordinates of k are in the reciprocal axes of the conventional cell.", "The remaining notes are on the crystal's structure and ground state.", "In a crystal of molecules, the gap in r²SCAN+rVV10 was typically 35 to 45% narrower than by G₀W₀ in our tests."], "caution": "Some of these results are doubtful; see the notes after them.", "values": {"electron_mass_mₑ": 4.0, "electron_masses_by_direction_mₑ": {"at 4° from c": 2.3, "at 13° from the normal to the ac plane": 4.0, "at 15° from a": 15}, "electron_density_of_states_mass_mₑ": 5.9, "effective_density_of_conduction_states_at_300_K_per_cm3": 3.6e+20, "conduction_bottom_at": "near k = (0.23, 0.29, 0.01)", "distance_to_the_next_conduction_band_eV": 0.02, "hole_mass_mₑ": 28, "hole_masses_by_direction_mₑ": {"at 8° from [10−1]": 17, "at 26° from [1−10]": 34, "at 9° from [110]": "over 50"}, "hole_density_of_states_mass_mₑ": 16, "effective_density_of_valence_states_at_300_K_per_cm3": 1.5e+21, "valence_top_at": "zone-boundary point k = (0.5, 0, 0)", "distance_to_the_next_valence_band_eV": 0.01}, "structure": {"cell": {"a": 6.527, "b": 6.77, "c": 10.173, "alpha": 71.17, "beta": 85.38, "gamma": 69.55}, "sites": [["C", "2i", 0.0257, 0.1973, 0.3497], ["C", "2i", 0.0502, 0.2933, 0.6952], ["C", "2i", 0.0713, 0.2623, 0.8437], ["C", "2i", 0.0731, 0.7433, 0.9255], ["C", "2i", 0.1186, 0.7199, 0.07], ["C", "2i", 0.1411, 0.2046, 0.1203], ["C", "2i", 0.1928, 0.171, 0.2574], ["C", "2i", 0.1902, 0.7466, 0.6953], ["C", "2i", 0.2406, 0.7187, 0.8309], ["C", "2i", 0.2713, 0.2202, 0.8987], ["H", "2i", 0.0634, 0.1795, 0.4556], ["H", "2i", 0.1194, 0.6541, 0.3448], ["H", "2i", 0.3608, 0.1271, 0.2908], ["H", "2i", 0.4165, 0.2115, 0.8382], ["H", "2i", 0.4071, 0.6739, 0.8672], ["O", "2i", 0.2054, 0.2637, 0.6198], ["O", "2i", 0.3019, 0.6908, 0.1123], ["O", "2i", 0.3112, 0.1876, 0.0312], ["Cl", "2i", 0.3963, 0.7113, 0.5783]], "relaxed_in": "r²SCAN+rVV10", "starting_structure": "a measured one from the Crystallography Open Database"}, "ground_state": {"method": "r²SCAN+rVV10", "program": "dft", "energy_above_hull_meV_per_atom": 308, "magnetic_order": "none"}, "notes_on_the_results": {"notes": ["Holes, whose edge lies at the zone-boundary point k = (0.5, 0, 0): 16.7 mₑ at 8° from [10−1], 34.2 at 26° from [1−10] and 54 at 9° from [110], with a harmonic mean of 27.9. Their density-of-states mass, with all bands and valleys, is 15.6 mₑ. At the edge's own wavevector, the next band lies 0.14 eV lower. Among the states within 0.1 eV of the edge, that vertical distance falls to about 0.01 eV.", "HSE06 puts the valence top at Γ, so the holes' masses may differ from these."], "on_the_method": {"known_error": "We have no test on crystals of molecules or on bands as narrow as its electrons' and holes', whose masses depend strongly on the functional, and whose real carriers often hop as small polarons."}}, "run_times": {"this_property": ["r²SCAN+rVV10 single point with band energies, 6 runs (38 atoms, 24 k-points): from 5 s (bands at 1 k-point) to 28 s (bands at 320 k-points) on 16 vCPUs (AMD EPYC), summing to 1.9 min.", "BoltzTraP2, band interpolation and Boltzmann transport (38 atoms, 7 bands, 461 irreducible k-points): 6 s on 4 vCPUs (AMD EPYC).", "Together these used 31 vCPU-minutes."]}}